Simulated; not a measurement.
{"formula": "CsIrF6", "space_group": "R-3", "property": "magnetic ordering temperature, exchange couplings and magnons", "method": {"name": "r²SCAN fit to collinear orders' energies, with a classical Monte Carlo", "program": "The DFT code and UppASD 6.0.2", "known_error": "On insulators in our tests, it came within a quarter of the measured ordering temperature for 8 of 17, and was mostly too high."}, "notes": ["The couplings are from the energies of collinear orders, with the relaxed crystal held. 14 runs were made, in cells of up to 32 atoms. The k-meshes have 36 to 81 points.", "The magnons are from linear spin-wave theory without anisotropy.", "The Curie–Weiss temperature is much rougher than an ordering temperature, and can have the wrong sign where couplings compete.", "A coupling's neighbours are the number of such pairs that an atom of its first site has, on average.", "With the same couplings, quantum spins S would have mean-field and Curie–Weiss temperatures (S + 1)/S times as large as these classical ones.", "The values leave out spin–orbit coupling.", "The remaining notes are on the crystal's structure and ground state.", "The magnetic orders were compared without spin–orbit coupling, which is strong on Ir, and can change which is lowest.", "r²SCAN can choose the wrong magnetic order, or give one to a crystal that really has none."], "caution": "The crystal's structure or ground state is in some doubt; see the notes after the results.", "structure": {"cell": {"a": 7.862, "c": 7.915}, "sites": [["Cs", "3a", 0, 0, 0], ["Ir", "3b", 0, 0, 0.5], ["F", "18f", 0.0477, 0.2172, 0.636]], "relaxed_in": "r²SCAN", "starting_structure": "a calculated one, made by putting other elements into a structure from the Materials Project or the Crystallography Open Database and relaxing it with the learned potential PET-OMat"}, "values": {"neel_temperature_K": 3.2, "mean_field_temperature_K": 4.4, "curie_weiss_temperature_K": -4.4, "model_keeps_the_order": true, "magnon_bandwidth_meV": 1.2, "fastest_magnon_speed_km_per_s": 0.54, "mean_spins_with_what_they_induce_μB": {"Ir": 2.0}, "chief_couplings": [{"pair": "Ir–Ir", "distance_Å": 5.25, "neighbours": 6, "spins": "opposed", "J_meV": -0.19}, {"pair": "Ir–Ir", "distance_Å": 6.96, "neighbours": 6, "spins": "parallel", "J_meV": 0.01}, {"pair": "Ir–Ir", "distance_Å": 7.86, "neighbours": 6, "spins": "parallel", "J_meV": -0.01}, {"pair": "Ir–Ir", "distance_Å": 7.92, "neighbours": 2, "spins": "opposed", "J_meV": 0.0}]}, "ground_state": {"method": "r²SCAN", "program": "dft", "energy_above_hull_meV_per_atom": 0, "magnetic_order": "antiferromagnetic"}, "notes_on_the_results": {"notes": ["They are fitted to E = −Σ J e·e over pairs of unit vectors, so a positive J favours parallel spins. There are 4 couplings, out to 7.9 Å, which take in those of longer bonds. The fit misses the energies by 0.00 meV per spin, where those energies span 1.1 meV per spin.", "All of one atom's couplings add up to: Ir +1.14 meV. In such a sum each counts as positive where it favours this order. In the model, parallel spins lie 1.1 meV per spin above this order, with the structure held.", "In the model this order is stable against every small turn, so no spiral, canting or other order lies lower.", "The remaining notes are on the crystal's structure and ground state.", "Without a U, the gap in r²SCAN of a compound with moments on an open d shell can be several times too narrow.", "By the formula's charges, its Ir has four 5d electrons, and in an octahedron spin–orbit coupling usually leaves such an ion with no moment (J = 0). So the real crystal may well have no moments on Ir, and no order of them. In our tests K₂OsBr₆ and Ba₂YIrO₆ kept their moments even with the coupling, though both are really non-magnetic (Warzanowski et al., doi:10.1103/PhysRevB.108.125120, 2023; and Hammerath et al., arXiv:1707.06027, 2017)."]}, "run_times": {"this_property": ["r²SCAN single point, 2 runs (16 atoms, 81 k-points, spin-polarised): 10 to 14 s each on 4 vCPUs.", "r²SCAN single point, 12 runs (spin-polarised): from 9 s (32 atoms, 49 k-points) to 40 s (32 atoms, 45 k-points) on 16 vCPUs (Intel Xeon), summing to 3.8 min.", "UppASD, classical Heisenberg Monte Carlo temperature scan with the model's ground state and spin waves (2 spins and 20 couplings per cell, supercells of some thousands of spins): 18 s on 16 vCPUs (AMD EPYC).", "Together these used 67 vCPU-minutes."]}}